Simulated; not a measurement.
{"formula": "C24H22O4", "space_group": "P-1", "property": "orbital make-up of the electronic states", "method": {"name": "r²SCAN+rVV10, with Löwdin's projections of the states", "program": "our DFT code", "known_error": "In our tests on 61 crystals, our DFT code and VASP agreed within 0.05 eV on a centre and 1 point on a share nine times in ten, but another choice of orbitals often changes a share by 10 to 60% of itself, and typically moves a centre by 0.1 eV, or by 0.3 for an early metal's d and 0.7 for a metal's p."}, "notes": ["Our DFT code projects the states on free atoms' orbitals, made orthogonal by Löwdin's method, and our own script averages over energy, so counts and shares are approximate.", "A shell's centre is the mean energy of the middle 80% of its filled states, over all its element's atoms, and its marks are the means around their 10% and 90% points. Its count includes its share of the bonds, so a formally empty shell has one too.", "What a shell has below the lowest energy that is counted, as in the 2s bands of N, O and F, is left out, so its count can be short.", "Energies are from the valence-band top, and states are counted down to −12 eV. A shell may have gaps between its marks, so its centre is a mean and needn't be a level. Weight in a distant band can pull a mark far out, and the centre too.", "The shares of the highest filled and the lowest empty state are means over any states that are degenerate with them. Those within 0.3 eV can differ, since a flatter band nearby can outweigh that state.", "The rest of the states lies in shells that aren't named, such as most elements' outer s, or in no orbital, as between the atoms.", "The remaining notes are on the crystal's structure and ground state.", "In a crystal of molecules, the gap in r²SCAN+rVV10 was typically 35 to 45% narrower than by G₀W₀ in our tests."], "structure": {"cell": {"a": 8.063, "b": 8.08, "c": 8.278, "alpha": 116.36, "beta": 106.44, "gamma": 99.76}, "sites": [["C", "2i", 0.0107, 0.0218, 0.2342], ["C", "2i", 0.0571, 0.3258, 0.8359], ["C", "2i", 0.0569, 0.885, 0.2814], ["C", "2i", 0.1126, 0.2214, 0.3555], ["C", "2i", 0.2128, 0.9535, 0.4532], ["C", "2i", 0.2305, 0.3964, 1.0128], ["C", "2i", 0.2642, 0.2869, 0.5298], ["C", "2i", 0.3173, 0.6248, 0.6311], ["C", "2i", 0.3159, 0.1504, 0.5753], ["C", "2i", 0.3564, 0.8557, 0.9746], ["C", "2i", 0.4133, 0.8188, 0.8215], ["C", "2i", 0.4426, 0.0356, 0.1515], ["H", "2i", 0.1086, 0.0259, 0.8978], ["H", "2i", 0.0726, 0.3233, 0.3145], ["H", "2i", 0.1681, 0.588, 0.5822], ["H", "2i", 0.2097, 0.3406, 0.1063], ["H", "2i", 0.2491, 0.8481, 0.4902], ["H", "2i", 0.2427, 0.7429, 0.9528], ["H", "2i", 0.2825, 0.5561, 0.0991], ["H", "2i", 0.3347, 0.3449, 0.9649], ["H", "2i", 0.3552, 0.6256, 0.5143], ["H", "2i", 0.3973, 0.0629, 0.2697], ["H", "2i", 0.4352, 0.2031, 0.7092], ["O", "2i", 0.014, 0.4396, 0.7853], ["O", "2i", 0.3688, 0.4768, 0.6641]], "relaxed_in": "r²SCAN+rVV10", "starting_structure": "a measured one from the Crystallography Open Database"}, "values": {"filled_shells": {"C 2p": {"electrons_per_atom": 2.8, "centre_eV": -4.7, "lower_mark_eV": -9.2, "upper_mark_eV": -0.9}, "H 1s": {"electrons_per_atom": 0.7, "centre_eV": -5.34, "lower_mark_eV": -9.5, "upper_mark_eV": -2.7}, "O 2p": {"electrons_per_atom": 4.5, "centre_eV": -3.72, "lower_mark_eV": -7.8, "upper_mark_eV": -0.3}}, "shares_within_0.3_eV_of_the_valence_band_top_percent": {"C 2p": 50, "O 2p": 45, "H 1s": 2, "the rest": 2}, "shares_within_0.3_eV_of_the_conduction_band_bottom_percent": {"C 2p": 70, "O 2p": 22, "H 1s": 4, "the rest": 4}, "shares_of_the_highest_filled_state_percent": {"C 2p": 60, "O 2p": 36, "H 1s": 3, "the rest": 1}, "shares_of_the_lowest_empty_state_percent": {"C 2p": 70, "O 2p": 21, "H 1s": 5, "the rest": 4}}, "ground_state": {"method": "r²SCAN+rVV10", "program": "our DFT code", "energy_above_hull_meV_per_atom": 185, "magnetic_order": "none"}, "run_times": {"this_property": ["Our DFT code, r²SCAN+rVV10 single point with density of states (50 atoms, 4×4×4 k-mesh, 8×8×8 k-mesh for the density of states): 2.2 min on 16 vCPUs (AMD EPYC)."]}}